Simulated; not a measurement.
{"material": "amorphous SiO₂/largely crystalline HfO₂ with an oxide layer of 75% Zr and 25% P", "family": "dipole layers between amorphous silica and largely crystalline hafnia", "design": {"dopant": "P", "codopant": "Zr", "share": 75}, "added_cations_1e14_per_cm2": {"P": 1.81, "Zr": 5.44}, "method": "Learned potentials made this structure. NEP89 quenched the two films, and PET-MAD relaxed them, and then, with every mass set to 25 u, melted the middle of the stack at 5000 K, held it at 3200 K for 4.5 ps, cooled it to 1400 K in 9 ps and then to 100 K, and relaxed it. r²SCAN at 500 eV (PAW, Γ point, dipole correction) then relaxed it for up to 12 steps, towards 0.12 eV/Å. Atoms tagged 0 stayed where the potentials put them, and those tagged 2 moved as one body. The undoped stacks' and crystalline oxides' values were calculated beforehand in the DFT code, with the same PAW files. A threshold shift is the vacuum step of a blank, which is the same stack with a layer of HfO₂, less this stack's. In trials with P alone, no chain of bonds joined the silica to the hafnia in 3 of 16 cells. The shift of such a cell is that of two separate faces with the oxide between them, and not of a bonded gate stack.", "check_against_measurements": "This method missed its check: for six elements, differences between mean shifts were 0.32 V off, where 0.25 was allowed and predicting no change gives 0.44. That supports a large change's direction, and not its size. The other quantities are unchecked. No measured shift was compared for P. No measured shift was compared for Zr.", "limits": "There is no silicon channel, gate metal or fixed charge, and the layer was put at the interface by hand. The potentials have no explicit long-range electrostatics. PET-MAD's energies favour large dipoles more than r²SCAN's do, so it probably exaggerates differences between layers. The slab's free faces can set its gap. The melt's height is fixed by an assumed volume for each oxide, which the added thickness mostly repeats.", "note": "This is one small glass. Its step scatters from glass to glass by 0.6 to 1.2 V, depending on the layer, so only the mean of many is a prediction. A state's shares are as the DFT code divides it among the atoms, and another division would give other shares.", "zero_of_the_shifts": "The blank only adds HfO₂ to HfO₂, which should shift nothing, yet its vacuum step lies 0.26 ± 0.05 V from that of the stack with no layer, for an unknown cause. So the zero of these shifts is unsure by about that much, and those from the blank were mostly more negative than the measured ones. This layer's mean shift is negative from the blank and positive from the stack with no layer, so the calculation doesn't show which way it moves a threshold.", "threshold_shift_of_all_cells_V": {"mean": -0.114, "standard_error": 0.075, "cells": 125, "mean_from_the_stack_with_no_layer": 0.138}, "r2SCAN": {"vacuum_step_hafnia_less_silica_eV": -1.401, "slab_gap_eV": 4.474, "highest_filled_state_shares": {"O": 0.95, "Si": 0.0, "Hf": 0.02, "Zr": 0.02, "P": 0.0}, "lowest_empty_state_shares": {"O": 0.4, "Si": 0.0, "Hf": 0.51, "Zr": 0.09, "P": 0.0}, "threshold_shift_V": 0.375, "largest_force_left_eV_per_angstrom": 0.052, "dopants": {"P": {"effective_coordination_number": 3.99, "oxygen_bond_angstrom": 1.536, "share_of_its_oxygens_on_Si": 0.12, "share_of_its_oxygens_on_Hf": 0.25}, "Zr": {"effective_coordination_number": 4.81, "oxygen_bond_angstrom": 2.046, "share_of_its_oxygens_on_Si": 0.08, "share_of_its_oxygens_on_Hf": 0.58}}, "Si_O_Si_bridges": 46, "oxygens_on_one_Si": 4, "O_O_bonds": 0}, "structure_from_the_learned_potentials": {"cell_angstrom": [10.5, 10.5, 30.0], "elements": "O Si O Si O O O O O O Si O Si O O O O Si O Si O O O Si O O Si O O O O Si Si Si O O Si O Si O O O O O O O Si Si Si O Si O Si Si O Si O O O O Si O Si Si O O O O O O Si O O Hf O O O O O O O Hf O O Hf O O Hf Hf Hf Hf O O O O O Hf O O O O O Hf O Hf Hf Hf O Hf O Hf Hf O O O Hf O Hf Hf O O O O Hf O O O O O O Hf O O Hf O O Hf O O Hf Hf O O O O O Zr O Zr O Zr O Zr O O Zr O P O O P O O O Zr O O O O", "tags": "1000110001011011010110111001100111110001110011100010011110000100000001001121121222111222111222112121122121211221121121122122122221122211211222111111111111111111111111111", "positions_angstrom": [[1.124, 2.886, 10.768], [8.499, 0.38, 6.687], [6.005, 5.307, 8.279], [9.253, 5.872, 7.222], [6.61, 2.099, 12.392], [6.821, 3.602, 10.282], [2.183, 1.842, 8.468], [8.112, 10.235, 8.13], [0.698, 2.908, 6.547], [7.02, 8.71, 9.495], [9.8, 2.844, 7.394], [7.855, 6.417, 10.692], [0.938, 1.766, 9.624], [5.594, 0.103, 7.66], [2.474, 4.698, 11.757], [8.488, 0.405, 11.588], [1.512, 9.627, 8.136], [4.946, 9.195, 13.447], [10.091, 1.973, 8.731], [8.295, 7.68, 9.724], [4.333, 4.318, 9.914], [7.318, 10.379, 5.675], [6.319, 0.688, 10.181], [3.993, 5.001, 11.356], [6.144, 9.932, 12.569], [7.854, 5.862, 6.39], [1.434, 7.113, 6.373], [10.38, 9.412, 12.681], [2.914, 8.543, 10.042], [1.994, 0.681, 6.107], [9.397, 4.352, 7.76], [10.381, 7.972, 11.935], [10.087, 0.326, 11.889], [0.935, 4.169, 11.751], [9.514, 6.804, 12.692], [3.626, 9.038, 12.487], [5.011, 2.874, 6.472], [5.503, 6.865, 6.172], [4.252, 7.87, 6.18], [5.144, 7.751, 14.126], [1.446, 7.497, 11.86], [0.541, 0.463, 10.557], [9.069, 6.907, 8.485], [4.816, 9.271, 5.464], [9.605, 8.303, 10.529], [4.01, 6.63, 11.43], [6.624, 3.659, 11.912], [2.5, 8.381, 8.528], [2.096, 2.129, 6.863], [8.59, 2.023, 6.664], [2.993, 7.899, 11.514], [5.71, 4.23, 5.891], [5.738, 3.947, 9.155], [8.84, 5.634, 11.736], [7.888, 4.525, 12.475], [6.892, 0.623, 11.734], [10.163, 4.951, 11.042], [1.685, 7.072, 7.992], [0.053, 6.23, 6.254], [9.991, 10.393, 6.381], [1.025, 9.971, 6.606], [5.205, 4.393, 12.306], [6.66, 10.376, 8.842], [6.28, 5.552, 6.678], [3.852, 8.416, 7.646], [5.303, 1.534, 5.59], [3.381, 3.003, 6.438], [5.571, 2.79, 8.017], [1.128, 8.597, 5.778], [10.486, 1.383, 13.036], [5.718, 0.02, 6.037], [2.946, 6.941, 5.687], [9.319, 2.344, 18.682], [8.137, 9.204, 19.217], [6.392, 9.206, 22.716], [2.978, 8.195, 18.919], [4.778, 0.101, 20.692], [6.389, 3.959, 22.718], [1.094, 5.386, 20.836], [8.142, 3.633, 24.529], [8.142, 8.884, 24.53], [4.64, 5.073, 23.011], [4.862, 10.06, 17.106], [1.152, 0.139, 20.851], [9.838, 1.306, 20.374], [9.89, 9.207, 22.713], [1.148, 1.191, 24.476], [8.14, 10.322, 23.003], [1.271, 4.275, 19.002], [2.846, 1.596, 20.325], [8.105, 3.959, 19.358], [9.894, 1.232, 22.522], [4.642, 1.191, 24.476], [2.888, 3.96, 22.718], [6.379, 2.874, 18.862], [7.977, 3.904, 17.152], [4.642, 10.321, 23.004], [7.116, 0.451, 18.623], [1.139, 3.631, 24.536], [6.583, 5.464, 18.924], [4.628, 7.886, 20.708], [6.391, 6.483, 22.527], [2.89, 7.737, 24.108], [8.152, 5.34, 20.916], [2.89, 2.484, 24.103], [4.562, 6.445, 15.597], [9.891, 2.486, 24.104], [3.107, 5.098, 14.99], [1.28, 9.394, 19.043], [1.136, 8.884, 24.53], [1.141, 5.071, 23.011], [9.774, 6.612, 20.35], [4.575, 4.753, 17.063], [2.893, 1.237, 22.516], [8.132, 0.04, 20.883], [2.863, 6.827, 20.457], [4.636, 3.631, 24.532], [6.364, 6.825, 20.458], [4.745, 4.229, 19.08], [9.894, 3.956, 22.717], [8.134, 1.194, 24.474], [2.817, 0.232, 18.873], [1.147, 6.443, 24.48], [1.14, 10.323, 23.003], [8.163, 7.896, 20.785], [2.895, 6.487, 22.524], [2.889, 9.211, 22.721], [9.89, 6.483, 22.526], [8.143, 6.443, 24.482], [9.836, 5.078, 18.932], [6.419, 1.478, 20.383], [6.389, 1.233, 22.518], [4.642, 8.88, 24.53], [6.392, 7.735, 24.108], [0.991, 8.556, 17.18], [1.059, 2.63, 20.226], [9.891, 7.739, 24.106], [4.734, 5.366, 20.827], [3.221, 7.847, 16.192], [6.389, 2.486, 24.101], [8.143, 5.073, 23.009], [4.641, 6.44, 24.486], [1.741, 9.734, 15.181], [2.991, 3.009, 18.491], [4.574, 2.643, 20.524], [4.661, 10.328, 14.625], [7.992, 1.843, 17.13], [9.498, 5.717, 15.65], [4.579, 9.352, 19.066], [6.487, 6.501, 16.144], [8.129, 5.984, 17.004], [0.921, 7.867, 20.315], [3.089, 3.475, 16.355], [2.919, 5.452, 19.054], [1.158, 7.294, 14.969], [0.793, 5.262, 15.037], [6.542, 0.99, 15.884], [1.783, 8.359, 15.879], [9.442, 1.147, 15.998], [6.332, 8.306, 18.912], [5.081, 0.531, 15.958], [9.914, 10.236, 18.948], [0.552, 4.252, 13.33], [8.939, 7.449, 18.402], [0.551, 0.939, 14.874], [1.303, 4.489, 16.936], [1.641, 2.432, 15.303], [4.222, 1.782, 16.092], [8.12, 2.587, 20.847]]}, "structure_after_r2SCAN": {"cell_angstrom": [10.5, 10.5, 30.0], "elements": "O Si O Si O O O O O O Si O Si O O O O Si O Si O O O Si O O Si O O O O Si Si Si O O Si O Si O O O O O O O Si Si Si O Si O Si Si O Si O O O O Si O Si Si O O O O O O Si O O Hf O O O O O O O Hf O O Hf O O Hf Hf Hf Hf O O O O O Hf O O O O O Hf O Hf Hf Hf O Hf O Hf Hf O O O Hf O Hf Hf O O O O Hf O O O O O O Hf O O Hf O O Hf O O Hf Hf O O O O O Zr O Zr O Zr O Zr O O Zr O P O O P O O O Zr O O O O", "tags": "1000110001011011010110111001100111110001110011100010011110000100000001001121121222111222111222112121122121211221121121122122122221122211211222111111111111111111111111111", "positions_angstrom": [[1.139, 2.913, 10.715], [8.499, 0.38, 6.687], [6.005, 5.307, 8.279], [9.253, 5.872, 7.222], [6.673, 2.127, 12.377], [6.844, 3.632, 10.269], [2.183, 1.842, 8.468], [8.112, 10.235, 8.13], [0.698, 2.908, 6.547], [7.021, 8.728, 9.502], [9.8, 2.844, 7.394], [7.874, 6.448, 10.698], [0.954, 1.772, 9.599], [5.594, 0.103, 7.66], [2.498, 4.708, 11.738], [8.579, 0.506, 11.503], [1.512, 9.627, 8.136], [5.113, 9.208, 13.296], [10.091, 1.973, 8.731], [8.305, 7.698, 9.716], [4.341, 4.313, 9.918], [7.318, 10.379, 5.675], [6.369, 0.765, 10.135], [4.02, 5.009, 11.355], [6.298, 9.92, 12.41], [7.854, 5.862, 6.39], [1.434, 7.113, 6.373], [10.403, 9.451, 12.643], [2.943, 8.549, 10.028], [1.994, 0.681, 6.107], [9.397, 4.352, 7.76], [10.419, 8.006, 11.9], [10.159, 0.361, 11.835], [0.958, 4.18, 11.704], [9.566, 6.836, 12.661], [3.728, 9.063, 12.431], [5.011, 2.874, 6.472], [5.503, 6.865, 6.172], [4.252, 7.87, 6.18], [5.37, 7.754, 13.916], [1.489, 7.544, 11.847], [0.622, 0.454, 10.515], [9.069, 6.907, 8.485], [4.816, 9.271, 5.464], [9.63, 8.325, 10.499], [4.037, 6.635, 11.427], [6.67, 3.687, 11.897], [2.5, 8.381, 8.528], [2.096, 2.129, 6.863], [8.59, 2.023, 6.664], [3.042, 7.921, 11.5], [5.71, 4.23, 5.891], [5.738, 3.947, 9.155], [8.878, 5.666, 11.72], [7.933, 4.551, 12.465], [6.984, 0.685, 11.662], [10.19, 4.984, 11.009], [1.685, 7.072, 7.992], [0.053, 6.23, 6.254], [9.991, 10.393, 6.381], [1.025, 9.971, 6.606], [5.247, 4.411, 12.297], [6.66, 10.376, 8.842], [6.28, 5.552, 6.678], [3.852, 8.416, 7.646], [5.303, 1.534, 5.59], [3.381, 3.003, 6.438], [5.571, 2.79, 8.017], [1.128, 8.597, 5.778], [10.612, 1.438, 12.937], [5.718, 0.02, 6.037], [2.946, 6.941, 5.687], [9.623, 2.449, 18.459], [8.415, 9.293, 18.982], [6.669, 9.306, 22.466], [3.245, 8.254, 18.678], [5.055, 0.192, 20.443], [6.667, 4.059, 22.467], [1.378, 5.464, 20.589], [8.42, 3.733, 24.278], [8.419, 8.984, 24.279], [4.917, 5.173, 22.76], [5.192, 10.132, 16.91], [1.442, 0.217, 20.602], [10.122, 1.387, 20.127], [10.168, 9.307, 22.462], [1.426, 1.291, 24.225], [8.418, 10.422, 22.752], [1.527, 4.331, 18.78], [3.135, 1.666, 20.069], [8.393, 4.047, 19.133], [10.171, 1.332, 22.271], [4.92, 1.291, 24.225], [3.166, 4.06, 22.468], [6.676, 2.963, 18.622], [8.262, 3.996, 16.919], [4.92, 10.421, 22.753], [7.425, 0.56, 18.379], [1.416, 3.731, 24.286], [6.86, 5.555, 18.684], [4.898, 7.972, 20.462], [6.668, 6.583, 22.276], [3.168, 7.837, 23.857], [8.423, 5.437, 20.668], [3.168, 2.584, 23.852], [4.803, 6.481, 15.389], [10.169, 2.586, 23.853], [3.308, 5.158, 14.808], [1.556, 9.466, 18.82], [1.414, 8.984, 24.28], [1.418, 5.172, 22.76], [10.046, 6.71, 20.11], [4.856, 4.784, 16.822], [3.171, 1.337, 22.265], [8.402, 0.13, 20.637], [3.137, 6.883, 20.2], [4.914, 3.731, 24.281], [6.642, 6.921, 20.215], [5.026, 4.301, 18.837], [10.172, 4.056, 22.466], [8.411, 1.294, 24.223], [3.096, 0.294, 18.621], [1.424, 6.544, 24.229], [1.417, 10.423, 22.752], [8.444, 7.996, 20.558], [3.173, 6.587, 22.273], [3.167, 9.311, 22.47], [10.168, 6.583, 22.276], [8.42, 6.543, 24.231], [10.113, 5.169, 18.701], [6.704, 1.564, 20.137], [6.667, 1.334, 22.267], [4.92, 8.981, 24.279], [6.669, 7.835, 23.857], [1.268, 8.672, 16.943], [1.339, 2.698, 20.003], [10.169, 7.839, 23.855], [4.999, 5.46, 20.569], [3.503, 7.923, 15.989], [6.666, 2.586, 23.85], [8.42, 5.173, 22.758], [4.919, 6.54, 24.235], [2.054, 9.787, 14.923], [3.258, 3.057, 18.27], [4.858, 2.728, 20.272], [4.899, 10.362, 14.462], [8.262, 1.936, 16.908], [9.774, 5.886, 15.508], [4.84, 9.416, 18.84], [6.715, 6.6, 15.954], [8.361, 6.082, 16.815], [1.199, 7.939, 20.083], [3.356, 3.501, 16.145], [3.182, 5.513, 18.785], [1.439, 7.357, 14.775], [1.032, 5.33, 14.888], [6.858, 1.021, 15.62], [2.069, 8.435, 15.655], [9.76, 1.19, 15.881], [6.616, 8.397, 18.684], [5.393, 0.589, 15.748], [10.197, 10.313, 18.722], [0.588, 4.23, 13.282], [9.22, 7.541, 18.192], [0.823, 0.967, 14.709], [1.535, 4.475, 16.721], [1.976, 2.426, 15.076], [4.562, 1.857, 15.892], [8.396, 2.674, 20.609]]}, "run_times": ["melt and quench of 2 cells with the learned potential PET-MAD, 64 runs (169 atoms): 2,249 to 5,240 s each on 4 vCPUs (AMD EPYC, Intel Xeon).", "r²SCAN relaxation, 126 runs (169 atoms): 118 to 813 s each on 16 vCPUs (AMD EPYC, Intel Xeon).", "HSE06 single point, 3 runs (169 atoms): 500 to 731 s each on 16 vCPUs (AMD EPYC)."]}